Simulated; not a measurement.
{"formula": "ZrNb2Ge2", "space_group": "P4/mbm", "property": "plasma frequency and Fermi velocity", "method": {"name": "r²SCAN", "program": "The DFT code and BoltzTraP2 26.3.1", "known_error": "In our tests on 28 metals, its plasma frequencies missed the measured ones by 13% in the median and were mostly too high, most of all in the magnets Fe and FeSn, at 1.7 and 2.6 times the measured."}, "notes": ["BoltzTraP2 interpolated the bands from 1946 irreducible k-points. The sums over the Fermi surface are at 300 K, without spin–orbit coupling. The plasma frequency is Drude's, unscreened. All electrons are taken to have one mean free path λ, which isn't calculated. Correlations that make electrons heavier are left out."], "values": {"plasma_frequency_eV": 2.71, "rms_fermi_velocity_1e5_m_per_s": 4.37, "resistivity_times_mean_free_path_1e-16_ohm_m2": 30.4, "lowest_plasma_frequency_eV": 2.55, "highest_plasma_frequency_eV": 3.02, "resistivity_times_mean_free_path_along_best_axis_1e-16_ohm_m2": 23.7, "resistivity_times_mean_free_path_along_worst_axis_1e-16_ohm_m2": 35.5}, "structure": {"cell": {"a": 7.02, "c": 3.555}, "sites": [["Zr", "2a", 0, 0, 0], ["Nb", "4h", 0.1682, 0.6682, 0.5], ["Ge", "4g", 0.3702, 0.8702, 0]], "relaxed_in": "r²SCAN", "starting_structure": "a calculated one from the Alexandria database"}, "ground_state": {"method": "r²SCAN", "program": "dft", "energy_above_hull_meV_per_atom": 99, "magnetic_order": "none"}, "notes_on_the_results": {"notes": ["The plasma frequency is 2.55 eV in the ab plane and 3.02 along c, with a root mean square of 2.71. On their own k-mesh, these sums have 0.26 states per eV and atom at the Fermi level.", "The resistivity times λ is 35.5 × 10⁻¹⁶ Ω m² in the ab plane and 23.7 along c, with a harmonic mean of 30.4."]}, "run_times": {"this_property": ["r²SCAN single point with band energies (10 atoms, 252 k-points, bands at 54 k-points): 11 s on 4 vCPUs (Intel Xeon).", "r²SCAN single point with band energies, 9 runs (10 atoms, 252 k-points): from 7 s (bands at 130 k-points) to 33 s (bands at 973 k-points) on 16 vCPUs (Intel Xeon), summing to 2.9 min.", "BoltzTraP2, band interpolation and Boltzmann transport, 5 runs (10 atoms): from 2 s (6 bands, 130 irreducible k-points) to 23 s (8 bands, 1,946 irreducible k-points) on 4 vCPUs (AMD EPYC), summing to 36 s.", "Together these used 49 vCPU-minutes."]}}